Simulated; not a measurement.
{"formula": "AgScP2O7", "space_group": "C2", "property": "large polarons", "method": {"name": "r²SCAN, by Fröhlich's model and Feynman's solution of it, from the band masses, the Born charges and the vibrations at Γ", "program": "dft", "known_error": "In our tests on six simple semiconductors and halides, the electrons' coupling lay within 20% of the value that follows from measurements in five (listed by Devreese, arXiv:cond-mat/0004497) and was half of it in CuCl (whose measured phonon we took from memory), and holes, edges of d or f bands and compounds of Pb, Bi or Po weren't tested."}, "notes": ["Masses are in electron masses, at the polar phonons' energy from each band edge, and α is the Fröhlich coupling. The model leaves out short-range forces, which can trap a carrier whatever its α.", "Here k is in the reciprocal vectors of the cell that is given.", "The remaining notes are on the crystal's structure and ground state.", "r²SCAN puts Cu's and Ag's filled d levels too high, so such a compound's gap is typically 0.8 to 1.5 eV too narrow, and can close."], "caution": "Some of these results are doubtful; see the notes after them.", "values": {"electron_frohlich_coupling": 2.84, "electron_polaron_binding_meV": 170, "electron_polaron_mass_m_e": 1.1, "hole_frohlich_coupling": null, "hole_polaron_binding_meV": null, "hole_polaron_mass_m_e": null, "mean_longitudinal_polar_phonon_meV": 58}, "structure": {"cell": {"a": 6.813, "b": 8.518, "c": 4.669, "beta": 100.95}, "sites": [["Ag", "2a", 0, 0, 0], ["Sc", "2a", 0, 0.6177, 0], ["P", "4c", 0.2007, 0.2852, 0.417], ["O", "2b", 0, 0.212, 0.5], ["O", "4c", 0.1481, 0.7913, 0.2994], ["O", "4c", 0.1498, 0.443, 0.2728], ["O", "4c", 0.2385, 0.6635, 0.7899]], "relaxed_in": "r²SCAN", "starting_structure": "a calculated one from the Open Quantum Materials Database"}, "ground_state": {"method": "r²SCAN", "program": "dft", "energy_above_hull_meV_per_atom": 15, "magnetic_order": "none"}, "notes_on_the_results": {"notes": ["ε∞ is 3.24 and ε₀ is 10.3, and 1/ε∞ − 1/ε₀, as a mean over directions, is 0.209. The longitudinal polar modes that screen most lie between 26 and 150 meV. One mean stands for them only roughly.", "Electrons, at Γ: the conductivity mass is 0.62, and α uses ⟨√m⟩² = 0.62. Summed over the polar modes, α is 2.84, and with a mean phonon of 58 meV the length √(ħ/2mω) is 10.3 Å. The polaron is bound by 170 meV, and its mass is 1.1. Another valley at a point near k = (0.52, 0, 0.09), 0.12 eV further from the gap, is left out.", "Holes, at the zone-boundary point k = (0, 1, 0): the conductivity mass is 2.6, and α uses ⟨√m⟩² = 3.3. Summed over the polar modes, α is 6.81, and with a mean phonon of 56 meV the length √(ħ/2mω) is 4.6 Å. The polaron is bound by 437 meV, and its mass is 130. With the band's anisotropy, the coupling is taken to add to the polaron's mass as α = 8.68 would in a round band. By direction and band, the masses run from about 1.3 to 19 or more, so one mass stands for them only roughly. The polaron's binding and mass are unsure, since so strongly coupled a carrier may well trap itself and hop, which a large polaron's model doesn't describe. None of these numbers for the holes counts as a value, since in r²SCAN another valley at the zone-boundary point k = (0, 0, 0.5), or a flat stretch of the band, lies within 0.05 eV of their edge, and the model leaves that out.", "The remaining notes are on the crystal's structure and ground state.", "The crystal lies 15 meV per atom above another structure of this formula, one built by analogy with a form of AgInP₂O₇, in space group P2_1/c."]}, "run_times": {"this_property": ["r²SCAN DFPT Γ-point phonons, permittivity and Born charges with their ground state (11 atoms, 75 k-points, further k-points of its own for the field's response): 22 s on 16 vCPUs (Intel Xeon).", "r²SCAN single point with band energies, 7 runs (11 atoms, 75 k-points): from 9 s (bands at 5 k-points) to 33 s (bands at 105 k-points) on 4 vCPUs (Intel Xeon), summing to 2.0 min.", "Together these used 14 vCPU-minutes."]}}